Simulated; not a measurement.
{"formula": "VSiF6", "space_group": "R-3", "property": "magnetocrystalline anisotropy and orbital moments", "method": {"name": "r²SCAN with spin–orbit coupling, in the projected form, by second variation", "program": "dft", "known_error": "On insulators with first-row d³ or high-spin d⁵ ions in our tests, it missed the measured anisotropy by up to 0.35 meV per magnetic atom. On eight of those in the DFT code, second variation missed by up to 0.13 meV, which was half of that crystal's measured value, and gave the wrong sign for one with a tiny anisotropy. r²SCAN has no unique form for spins that can tilt. On 60 random magnets with small cells, in the DFT code but with older PAW data and coarser k-meshes, the spin–orbit part in its multicollinear form, which we trust less, differed from the projected form's by a median of 21%, and had the other sign for 6. In the projected form, second variation came within 10% of self-consistent runs for 56 of the 58 of those that had both."}, "notes": ["These values belong to the calculated collinear order, which may well not be the real one, and another order would have others.", "The anisotropy is for 0 K, and includes the dipolar energy. We haven't tested the orbital moments against measurements.", "The remaining notes are on the crystal's structure and ground state.", "In our tests on five chlorides and bromides, the gap in r²SCAN with a U was up to 1.5 eV too narrow. We have tested no fluoride, whose gap may be several eV too narrow.", "r²SCAN+U can choose the wrong magnetic order, or give one to a crystal that really has none."], "caution": "Some of these results are doubtful; see the notes after them.", "values": {"anisotropy_constant_MJ_per_m3": -0.012, "anisotropy_energy_meV_per_magnetic_atom": -0.0068, "easy_plane_at_right_angles_to": "c", "direction_is_clear_of_the_known_error": false, "spin_magnetisation_T": 0.38, "orbital_moments_μB": {"spins along c": {"V": -0.027}, "spins along a": {"V": -0.028}}}, "structure": {"cell": {"a": 4.933, "c": 13.118}, "sites": [["V", "3a", 0, 0, 0], ["Si", "3b", 0, 0, 0.5], ["F", "18f", 0.027, 0.2925, 0.5744]], "relaxed_in": "r²SCAN+U (U = 1 eV on V)", "starting_structure": "a calculated one from the Alexandria database"}, "ground_state": {"method": "r²SCAN+U", "program": "dft", "energy_above_hull_meV_per_atom": 0, "magnetic_order": "ferromagnetic", "kind_of_order_is_decided_in_this_method": false}, "notes_on_the_results": {"notes": ["Spin–orbit coupling is added to the collinear state by second variation. In r²SCAN the spin moments within atomic spheres are V 2.31 μB. This calculation leaves out the U, so its moments and gap differ from the ground state's. Without spin–orbit coupling, and on a rough k-mesh, the gap is about 3.1 eV.", "The spins come out lying in the plane at right angles to c. Along c they cost 0.0068 meV per magnetic atom more, so K = −0.0118 MJ/m³. K is less than semilocal functionals usually miss by in an insulator, so which direction is easier isn't settled.", "In meV per magnetic atom, the energy along a less that along c is made of −0.0048 from spin–orbit coupling in second variation and −0.0019 from the dipolar fields between the atoms (without a sample's shape). Half the change in each element's spin–orbit energy is V −0.0047, Si +0.0000, F −0.0001. That splits what two elements cause together equally between them, and would add up to the first part if second order were exact.", "Orbital moments are means over a site's atoms, projected on orthogonalised (Löwdin) atomic orbitals, in second variation, and positive where parallel to the atom's spin.", "The anisotropy field 2|K|/M would be 0.078 T, but no field, magnetic hardness or energy product is given as a value, since K's sign isn't settled.", "The dipolar part is summed over the spin density of the run without spin–orbit coupling. It leaves out each atom's field on itself, taking an atom to be all the points that lie nearest to it. With touching spheres as the atoms, it would be −0.0024 meV per magnetic atom, in place of −0.0019.", "In its projected form, r²SCAN sees the spin density only along the direction that is being tested, so a tilt of the spins away from that direction has no exchange field.", "The finest k-mesh has 800 points, with a smearing of 0.05 eV. The directions are compared by their free energies at that smearing. The PAW data and the cutoff, of 627 eV, are the defaults of the DFT code.", "The remaining notes are on the crystal's structure and ground state.", "The magnetic order is undecided, since the lowest states are too close to rank with confidence.", "The gap depends on the order: in r²SCAN+U and on the same k-points, another state, with opposed spins and no net moment, has a gap that is 0.12 eV wider."]}, "run_times": {"this_property": ["r²SCAN single point (8 atoms, 100 k-points, spin-polarised): 10 s on 4 vCPUs (Intel Xeon).", "NumPy and SciPy, dipolar sum over the spin density: 4 s on 4 vCPUs (Intel Xeon).", "r²SCAN single point with force-theorem magnetic anisotropy, continued from the converged state (8 atoms, 100 k-points, 800-point k-mesh for the non-self-consistent bands, spin-polarised): 57 s on 4 vCPUs (Intel Xeon).", "Together these used 4.7 vCPU-minutes."]}}